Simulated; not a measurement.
{"material": "amorphous SiO₂/largely crystalline HfO₂ with an oxide layer of 50% In and 50% Zr", "family": "dipole layers between amorphous silica and largely crystalline hafnia", "design": {"dopant": "Zr", "codopant": "In", "share": 50}, "added_cations_1e14_per_cm2": {"In": 3.63, "Zr": 3.63}, "method": "Learned potentials made this structure. NEP89 quenched the two films, and PET-MAD relaxed them, and then, with every mass set to 25 u, melted the middle of the stack at 5000 K, held it at 3200 K for 4.5 ps, cooled it to 1400 K in 9 ps and then to 100 K, and relaxed it. r²SCAN at 500 eV (PAW, Γ point, dipole correction) then relaxed it for up to 12 steps, towards 0.12 eV/Å. Atoms tagged 0 stayed where the potentials put them, and those tagged 2 moved as one body. The undoped stacks' and crystalline oxides' values were calculated beforehand in the DFT code, with the same PAW files. A threshold shift is the vacuum step of a blank, which is the same stack with a layer of HfO₂, less this stack's.", "check_against_measurements": "This method missed its check: for six elements, differences between mean shifts were 0.32 V off, where 0.25 was allowed and predicting no change gives 0.44. That supports a large change's direction, and not its size. The other quantities are unchecked. No measured shift was compared for In. No measured shift was compared for Zr.", "limits": "There is no silicon channel, gate metal or fixed charge, and the layer was put at the interface by hand. The potentials have no explicit long-range electrostatics. PET-MAD's energies favour large dipoles more than r²SCAN's do, so it probably exaggerates differences between layers. The slab's free faces can set its gap. The melt's height is fixed by an assumed volume for each oxide, which the added thickness mostly repeats.", "note": "This is one small glass. Its step scatters from glass to glass by 0.6 to 1.2 V, depending on the layer, so only the mean of many is a prediction. A state's shares are as the DFT code divides it among the atoms, and another division would give other shares.", "zero_of_the_shifts": "The blank only adds HfO₂ to HfO₂, which should shift nothing, yet its vacuum step lies 0.26 ± 0.05 V from that of the stack with no layer, for an unknown cause. So the zero of these shifts is unsure by about that much, and those from the blank were mostly more negative than the measured ones. This layer's mean shift is negative from the blank and positive from the stack with no layer, so the calculation doesn't show which way it moves a threshold.", "threshold_shift_of_all_cells_V": {"mean": -0.121, "standard_error": 0.066, "cells": 128, "mean_from_the_stack_with_no_layer": 0.144}, "r2SCAN": {"vacuum_step_hafnia_less_silica_eV": -1.722, "slab_gap_eV": 3.86, "highest_filled_state_shares": {"O": 0.95, "Si": 0.01, "Hf": 0.02, "In": 0.01, "Zr": 0.0}, "lowest_empty_state_shares": {"O": 0.57, "Si": 0.03, "Hf": 0.08, "In": 0.28, "Zr": 0.04}, "threshold_shift_V": 0.62, "largest_force_left_eV_per_angstrom": 0.17, "dopants": {"In": {"effective_coordination_number": 4.79, "oxygen_bond_angstrom": 2.117, "share_of_its_oxygens_on_Si": 0.5, "share_of_its_oxygens_on_Hf": 0.6}, "Zr": {"effective_coordination_number": 5.01, "oxygen_bond_angstrom": 2.06, "share_of_its_oxygens_on_Si": 0.44, "share_of_its_oxygens_on_Hf": 0.56}}, "Si_O_Si_bridges": 40, "oxygens_on_one_Si": 17, "O_O_bonds": 0}, "structure_from_the_learned_potentials": {"cell_angstrom": [10.5, 10.5, 29.0], "elements": "O Si O Si O O Si Si O Si O Si O O O O Si O O O O Si Si O O O Si O O O O O Si O O O O Si O O O O Si O O Si Si Si O O O Si O O Si O O O O O O Si Si O O O O O Si Si Si Si O O O O O Hf O Hf O Hf O O O O Hf O O O Hf O O O Hf Hf O O O O O Hf O O O Hf O O O O O Hf Hf Hf Hf Hf Hf O O Hf O O O O Hf Hf O Hf O O Hf O Hf O O O O Hf Hf Hf O O O O In O In Zr O O Zr O O O O Zr Zr O In O O O In O O O", "tags": "1100011110000011101010000110011010101000100101000000110010011111111111001212111211112212122112111112212212221221121221222122121222221111221212111111111111111111111111", "positions_angstrom": [[3.81, 2.933, 17.704], [7.061, 1.185, 10.644], [5.775, 4.204, 5.543], [0.482, 7.724, 6.186], [7.397, 4.171, 7.552], [2.647, 3.524, 9.89], [4.367, 0.523, 11.828], [8.635, 8.583, 14.884], [6.817, 3.334, 12.576], [7.151, 4.893, 6.106], [1.87, 5.605, 8.421], [2.647, 4.184, 8.432], [4.549, 8.046, 6.444], [10.038, 4.964, 7.417], [6.917, 2.449, 9.642], [6.695, 5.202, 10.456], [6.179, 6.652, 9.92], [0.224, 9.252, 5.642], [7.433, 7.713, 9.794], [6.677, 8.81, 7.557], [5.936, 0.987, 11.773], [1.114, 0.074, 6.094], [10.056, 5.0, 5.786], [2.691, 8.866, 8.347], [0.391, 0.531, 7.462], [0.824, 5.044, 12.442], [2.237, 2.097, 10.541], [0.072, 7.45, 7.761], [1.223, 1.496, 5.313], [10.262, 5.75, 9.954], [3.677, 0.34, 18.18], [8.544, 4.627, 5.282], [2.692, 9.718, 9.768], [0.797, 4.043, 5.306], [3.466, 1.838, 11.536], [3.434, 2.932, 5.597], [7.025, 10.319, 9.801], [5.918, 7.465, 7.075], [4.088, 4.281, 7.696], [10.306, 6.548, 5.304], [8.532, 1.233, 16.039], [8.363, 1.619, 7.647], [0.286, 5.98, 8.442], [0.822, 2.306, 11.347], [2.669, 10.062, 6.147], [7.176, 4.777, 11.953], [9.507, 0.617, 8.27], [7.537, 9.067, 8.902], [5.611, 6.534, 8.367], [2.092, 7.518, 6.134], [8.942, 9.605, 8.374], [4.738, 3.371, 6.5], [8.402, 1.438, 11.604], [9.868, 1.121, 9.726], [7.131, 2.637, 8.037], [1.788, 3.089, 7.559], [1.411, 3.514, 15.628], [5.706, 2.26, 7.27], [6.842, 6.506, 6.138], [8.157, 7.063, 14.586], [2.165, 0.776, 9.569], [10.065, 1.271, 11.317], [4.965, 6.761, 12.738], [5.189, 7.139, 11.135], [4.06, 0.185, 13.335], [4.109, 9.957, 10.593], [6.171, 5.59, 13.045], [1.755, 8.891, 10.768], [6.923, 1.25, 16.484], [10.146, 5.777, 11.596], [1.808, 2.898, 5.922], [3.081, 8.616, 6.782], [2.226, 8.504, 13.888], [2.019, 9.112, 23.714], [5.475, 2.967, 19.727], [5.519, 9.11, 23.71], [5.551, 0.315, 19.999], [0.415, 6.762, 19.492], [8.977, 0.275, 20.046], [3.77, 2.713, 23.276], [3.585, 5.963, 12.966], [3.667, 1.787, 19.538], [10.112, 7.32, 12.029], [8.898, 2.762, 19.62], [3.772, 4.182, 21.886], [7.271, 4.181, 21.894], [3.625, 6.664, 19.602], [2.028, 6.669, 23.659], [8.568, 8.775, 16.503], [0.268, 4.185, 21.898], [7.268, 2.708, 23.281], [6.87, 8.378, 18.704], [6.664, 2.552, 17.538], [9.018, 6.668, 23.666], [5.458, 9.751, 18.233], [2.148, 9.436, 18.409], [3.627, 5.401, 18.001], [7.379, 0.354, 18.068], [2.014, 5.524, 20.121], [2.022, 3.861, 23.706], [7.273, 1.456, 21.695], [10.018, 2.696, 15.634], [3.777, 6.711, 21.7], [0.261, 1.459, 21.7], [5.77, 10.464, 16.337], [5.522, 5.3, 22.182], [0.266, 9.431, 21.901], [7.272, 6.709, 21.704], [9.211, 7.945, 19.518], [3.768, 9.43, 21.894], [9.017, 3.86, 23.714], [7.428, 6.737, 19.618], [0.215, 1.544, 19.503], [3.77, 7.962, 23.287], [5.339, 4.206, 18.029], [0.269, 7.964, 23.294], [9.019, 5.301, 22.19], [8.909, 4.254, 16.089], [5.52, 1.417, 23.646], [7.269, 7.961, 23.29], [3.768, 1.456, 21.695], [7.301, 5.467, 17.978], [7.271, 9.428, 21.896], [5.52, 6.666, 23.66], [1.324, 7.9, 15.654], [0.267, 2.713, 23.284], [3.649, 3.418, 13.988], [5.52, 0.044, 22.177], [0.271, 6.711, 21.709], [9.017, 9.112, 23.718], [2.017, 0.048, 22.183], [5.516, 3.859, 23.707], [8.976, 9.484, 18.283], [5.72, 4.663, 15.909], [1.919, 2.817, 19.423], [9.736, 2.261, 13.78], [2.017, 1.421, 23.651], [9.017, 0.048, 22.184], [7.183, 1.732, 19.6], [2.022, 5.301, 22.184], [1.992, 0.335, 20.057], [9.015, 1.418, 23.657], [0.134, 2.633, 17.691], [5.529, 5.773, 19.915], [4.132, 9.325, 14.758], [5.223, 7.894, 13.822], [9.15, 4.259, 18.241], [0.808, 8.782, 12.505], [8.745, 5.068, 12.04], [2.759, 9.146, 16.361], [1.956, 3.953, 17.583], [7.852, 9.646, 13.99], [9.08, 5.526, 20.044], [10.263, 8.623, 14.562], [10.394, 0.001, 12.214], [5.515, 3.589, 14.175], [2.202, 4.822, 13.865], [1.995, 8.033, 19.857], [8.018, 1.133, 13.721], [0.283, 10.481, 18.166], [0.746, 7.979, 17.651], [6.43, 1.954, 14.965], [7.477, 5.762, 15.86], [1.894, 6.072, 15.386], [4.114, 8.289, 18.527], [0.456, 5.319, 18.049]]}, "structure_after_r2SCAN": {"cell_angstrom": [10.5, 10.5, 29.0], "elements": "O Si O Si O O Si Si O Si O Si O O O O Si O O O O Si Si O O O Si O O O O O Si O O O O Si O O O O Si O O Si Si Si O O O Si O O Si O O O O O O Si Si O O O O O Si Si Si Si O O O O O Hf O Hf O Hf O O O O Hf O O O Hf O O O Hf Hf O O O O O Hf O O O Hf O O O O O Hf Hf Hf Hf Hf Hf O O Hf O O O O Hf Hf O Hf O O Hf O Hf O O O O Hf Hf Hf O O O O In O In Zr O O Zr O O O O Zr Zr O In O O O In O O O", "tags": "1100011110000011101010000110011010101000100101000000110010011111111111001212111211112212122112111112212212221221121221222122121222221111221212111111111111111111111111", "positions_angstrom": [[3.486, 3.106, 17.321], [6.984, 1.158, 10.559], [5.775, 4.204, 5.543], [0.482, 7.724, 6.186], [7.397, 4.171, 7.552], [2.628, 3.542, 9.894], [4.333, 0.454, 11.704], [8.605, 8.642, 14.64], [6.637, 3.322, 12.343], [7.151, 4.893, 6.106], [1.87, 5.605, 8.421], [2.647, 4.184, 8.432], [4.549, 8.046, 6.444], [10.038, 4.964, 7.417], [6.83, 2.461, 9.623], [6.762, 5.23, 10.388], [6.186, 6.663, 9.906], [0.224, 9.252, 5.642], [7.42, 7.74, 9.821], [6.677, 8.81, 7.557], [5.922, 0.869, 11.767], [1.114, 0.074, 6.094], [10.056, 5.0, 5.786], [2.691, 8.866, 8.347], [0.391, 0.531, 7.462], [0.874, 5.153, 12.316], [2.238, 2.096, 10.52], [0.072, 7.45, 7.761], [1.223, 1.496, 5.313], [10.204, 5.723, 9.907], [3.386, 0.497, 17.825], [8.544, 4.627, 5.282], [2.672, 9.722, 9.723], [0.797, 4.043, 5.306], [3.563, 1.848, 11.419], [3.434, 2.932, 5.597], [6.912, 10.33, 9.685], [5.918, 7.465, 7.075], [4.088, 4.281, 7.696], [10.306, 6.548, 5.304], [8.212, 1.323, 15.678], [8.363, 1.619, 7.647], [0.286, 5.98, 8.442], [0.865, 2.302, 11.372], [2.669, 10.062, 6.147], [7.238, 4.717, 11.845], [9.507, 0.617, 8.27], [7.537, 9.067, 8.902], [5.611, 6.534, 8.367], [2.092, 7.518, 6.134], [8.942, 9.605, 8.374], [4.738, 3.371, 6.5], [8.314, 1.356, 11.472], [9.88, 1.182, 9.726], [7.131, 2.637, 8.037], [1.788, 3.089, 7.559], [1.09, 3.528, 15.207], [5.706, 2.26, 7.27], [6.842, 6.506, 6.138], [8.34, 7.062, 14.447], [2.151, 0.776, 9.556], [10.023, 1.334, 11.383], [5.093, 6.634, 12.742], [5.189, 7.082, 11.161], [3.819, -0.022, 13.108], [4.135, 9.933, 10.446], [6.471, 5.674, 13.008], [1.773, 8.85, 10.714], [6.603, 1.349, 16.155], [10.102, 5.768, 11.524], [1.808, 2.898, 5.922], [3.081, 8.616, 6.782], [2.185, 8.1, 13.673], [1.721, 9.306, 23.345], [5.161, 3.149, 19.362], [5.221, 9.304, 23.341], [5.264, 0.497, 19.654], [0.122, 6.897, 19.136], [8.664, 0.466, 19.693], [3.472, 2.906, 22.908], [3.966, 5.476, 13.003], [3.342, 1.978, 19.154], [9.946, 7.308, 11.928], [8.599, 2.92, 19.184], [3.474, 4.376, 21.517], [6.974, 4.374, 21.526], [3.335, 6.814, 19.258], [1.73, 6.863, 23.29], [8.372, 8.974, 16.209], [-0.029, 4.379, 21.529], [6.971, 2.902, 22.912], [6.603, 8.552, 18.389], [6.318, 2.665, 17.178], [8.721, 6.862, 23.297], [5.157, 9.896, 17.939], [1.853, 9.577, 18.097], [3.362, 5.565, 17.674], [7.056, 0.519, 17.72], [1.714, 5.686, 19.753], [1.725, 4.054, 23.337], [6.976, 1.649, 21.326], [9.72, 2.716, 15.226], [3.48, 6.904, 21.331], [-0.036, 1.653, 21.331], [5.494, 10.489, 15.999], [5.224, 5.493, 21.814], [-0.031, 9.624, 21.532], [6.974, 6.902, 21.335], [8.926, 8.078, 19.174], [3.47, 9.624, 21.525], [8.72, 4.053, 23.345], [7.142, 6.865, 19.235], [-0.071, 1.719, 19.11], [3.473, 8.155, 22.918], [5.033, 4.367, 17.658], [-0.029, 8.157, 22.925], [8.722, 5.494, 21.821], [8.578, 4.268, 15.619], [5.223, 1.61, 23.277], [6.972, 8.154, 22.922], [3.47, 1.649, 21.326], [6.994, 5.6, 17.567], [6.974, 9.621, 21.527], [5.223, 6.86, 23.291], [1.226, 7.765, 15.451], [-0.03, 2.906, 22.915], [3.346, 3.135, 13.901], [5.222, 0.238, 21.808], [-0.026, 6.905, 21.34], [8.72, 9.305, 23.349], [1.72, 0.241, 21.814], [5.219, 4.052, 23.338], [8.639, 9.646, 18.003], [5.403, 4.727, 15.549], [1.598, 3.001, 19.025], [9.586, 2.136, 13.363], [1.72, 1.614, 23.282], [8.72, 0.242, 21.815], [6.871, 1.918, 19.24], [1.725, 5.495, 21.815], [1.705, 0.528, 19.694], [8.718, 1.611, 23.288], [-0.154, 2.75, 17.26], [5.25, 5.944, 19.564], [4.024, 9.253, 14.619], [5.171, 7.698, 13.93], [8.836, 4.4, 17.785], [0.735, 8.719, 12.376], [8.821, 4.86, 11.97], [2.529, 9.154, 16.078], [1.66, 4.144, 17.13], [7.802, 9.598, 13.648], [8.781, 5.662, 19.66], [10.258, 8.716, 14.425], [10.406, -0.044, 12.092], [5.169, 3.642, 13.835], [2.123, 4.711, 13.766], [1.703, 8.203, 19.553], [7.687, 1.106, 13.479], [-0.012, 10.592, 17.849], [0.544, 8.037, 17.355], [6.098, 2.0, 14.648], [7.152, 5.822, 15.366], [1.873, 5.87, 15.401], [3.838, 8.448, 18.24], [0.134, 5.444, 17.671]]}, "run_times": ["melt and quench of 2 cells with the learned potential PET-MAD, 64 runs (166 atoms): 2,356 to 4,833 s each on 4 vCPUs (AMD EPYC, Intel Xeon).", "r²SCAN relaxation, 128 runs (166 atoms): 92 to 1,070 s each on 16 vCPUs (AMD EPYC, Intel Xeon).", "HSE06 single point, 4 runs (166 atoms): 469 to 972 s each on 16 vCPUs (AMD EPYC, Intel Xeon)."]}